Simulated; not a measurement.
{"title": "HF turning NH₂ into NH₃, with NH₃ as the proton's relay, on AlN(0001), with NH₂ on three in four of the top Al atoms and NH₃ on the rest", "sort": "an anion's removal by an acid", "process": "chemical etching, by neutral molecules or atoms in a vacuum, with no ions, light or solvent", "equation": "*Al + *NH₂ + HF(g) + NH₃(g) → *Al–F + NH₃(g) + NH₃(g)", "notation": "A star marks an atom that is bound to the rest of the solid, a dot a dangling bond, and (g) one molecule or atom in the gas.", "surface": "AlN(0001), with NH₂ on three in four of the top Al atoms and NH₃ on the rest.", "molecules": ["HF, hydrogen fluoride", "NH₃, ammonia"], "series": [{"series": "A molecule parts over two of the surface's atoms (the etchant: HF; the surface: AlN(0001), with NH₂ on three in four of the top Al atoms and NH₃ on the rest; the atoms to which its halves are drawn: Al and NH₂)", "what_changes": "the proton's relay", "here": "NH₃"}, {"series": "A molecule parts over two of the surface's atoms (the etchant: HF; the proton's relay: NH₃; the atoms to which its halves are drawn: a cation and NH₂)", "what_changes": "the surface and its site", "here": "AlN(0001), with NH₂ on three in four of the top Al atoms and NH₃ on the rest; Al and NH₂"}], "method": {"slab": "The slab was cut from the bulk crystal, with 4 bilayers, and H on three in four of the back's N atoms, which fills its bands. The lowest 2 bilayers and those H are held. The best arrangements from annealing with the learned potential PET-MAD-S were at most 0.01 eV lower in DFT. For this record DFT relaxed all but the 57 held atoms of the slab's 144 (Al₄₈N₆₀H₃₆), in a periodic cell of 10.75 by 10.75 Å at 120° (1.00 nm²) that is 27.5 Å high. The cell's sides and the held atoms' places were set beforehand, with our DFT code, another plane-wave PAW code.", "dft": "Plane-wave PAW DFT in VASP 6.6.1, with a cutoff of 500 eV, the Γ point alone, Gaussian smearing of 0.01 eV and a dipole correction. Each gas is one molecule in a box, at the same cutoff. The PAW datasets are VASP's Al, F_GW_new, H_GW and N_GW_new, whose projectors are applied in real space on slabs. Structures were converged on r²SCAN+rVV10's own forces, to 0.03 eV/Å unless a doubt says otherwise, by our optimiser, in which a learned potential only chooses the next point. Each energy is then a single point from a fresh start, with its total moment held at a whole number. Where a closed shell on a slab had orbitals that polarise easily, or a narrow gap, a start with opposed moments was tried too, and a triplet if that won, if the gap was narrow or, in r²SCAN+rVV10, if one atom had filled and empty levels close together. A molecule with a small gap was tried at other total moments. Other methods began from r²SCAN+rVV10's moments, and on a slab kept an open shell's total. The lowest state is given, and that search can miss a lower one. The values in HSE06-D3(BJ), rev-vdW-DF2 and RPBE are such single points on r²SCAN+rVV10's structures, and not those methods' own minima or saddles. RPBE has no dispersion term, so can put a state that dispersion binds, as it does a large adsorbed molecule, far too high. Short launches in RPBE start each run, seed its spins, and print the charges of r²SCAN+rVV10's orbitals, which they then hold still. Their energies and forces, of which VASP can warn, aren't used. HSE06's exact exchange is on VASP's coarser grid (PRECFOCK = Fast), which by an estimate puts about 1% of such cases off by 0.02 to 0.05 eV, or over 10% of a small value.", "search": "Paths were searched with the potential PET-MAD (PET-MAD-S 1.6, learned from r²SCAN without spin), with D3(BJ) added. From 5 choices of reacting atoms it relaxed 179 poses with the bonds half made, tried to climb from 30 of them to saddles, and drove the bonds from 16 other starts, and found 26 paths, repeats included. The choices were of these sorts: over two bonded atoms; over two atoms that aren't bonded. 9 of the lowest paths were then tried in DFT. The record gives one that runs downhill from the gas if there is one, and otherwise the lowest, preferring those without side reactions. Each saddle has a negative curvature in DFT, and was followed down on both sides. A lower path, or another reaction altogether, may exist. Any barrier between the gas and the path's start wasn't searched for in DFT. Beside those counts, a second search from 38 new starts, with another learned potential, offered DFT two further paths. The path that is given came from it. The lowest product was also sought by a second search, from new starts.", "zero_point_terms": "They are harmonic, from the vibrations of 19 atoms at and around the reacting bonds, with all the others held. DFT's are from central differences of 0.03 Å, which soften the turning of an X–H, so that a free H₂'s or HF's reads up to about 200i cm⁻¹. "}, "known_errors": ["This sort of step hasn't been checked against measurements. Where 17 saddles from the same search were set against experiments, mostly for small molecules on silicon and metals, r²SCAN+rVV10's energy from the gas was off by 0.38 eV on average (70% of their mean size), and too low in 16. These checks, and any counts of repeated searches, are from calculations in our DFT code, another code. The quickest 26 of 28 steps that were searched afresh in both codes had the same sort of outcome, though in one a search found only a part of the path. Their r²SCAN+rVV10 barriers and other energies differed by a mean 0.018 eV (under 2%), and by at most 0.05 eV but for two reaction energies (0.13 and 0.28 eV), whose searches probably found different products. The other 2 weren't compared.", "In a random 44 steps with a whole barrier, a harder search from another seed moved that by a mean 0.04 eV (3%), and lowered no highest saddle by over 0.05 eV, but in two it found only a barrier 0.3 or 0.5 eV (5 or 48%) higher. Of eight with a partial or stray path, it lowered one by 1.05 eV (75% of those barriers' mean). Of 11 with no barrier, it gave a saddle in one. ", "Energies are electronic ones, extrapolated to no smearing, with no zero-point, thermal or entropy terms and no spin–orbit coupling. They hold for this slab and coverage, and the slab's size wasn't varied for this case."], "doubts": ["Some of these results are doubtful; see the notes after them."], "reacting_bonds": {"mechanism_searched": "The molecule's F goes to Al. Its H goes to NH₂, which leaves as NH₃. The proton goes by way of NH₃, which takes it and gives up one of its own.", "site_and_mechanism": "over two atoms that aren't bonded", "bonds_to_form": ["Al86–F145", "N147–H146", "N133–H148"], "bonds_to_break": ["F145–H146", "N147–H148"], "bonds_free_to_break_or_stay": ["N133–Al93"]}, "outcome": "Two saddles were found on the path.", "values": [{"quantity": "barrier", "definition": "The energy of saddle 2 less that of the adsorbed complex. It's the path's largest rise from a minimum to a later saddle. The path itself starts 0.03 eV above the latter, and no barrier between those two was calculated.", "eV": {"r²SCAN+rVV10": 1.44, "HSE06-D3(BJ)": 1.49, "rev-vdW-DF2": 1.47, "RPBE": 1.93}, "agreement": "The slab's 3 methods with dispersion span 0.05 eV, or 3% of r²SCAN+rVV10's value.", "zero_point_term_to_add_eV": {"r²SCAN+rVV10": 0.11}}, {"quantity": "saddle's energy from the gas", "definition": "The energy of saddle 2 less that of the reactants apart. It's negative where the saddle lies below the gas's level.", "eV": {"r²SCAN+rVV10": 0.29, "HSE06-D3(BJ)": 0.44, "rev-vdW-DF2": 0.4, "RPBE": 1.38}, "agreement": "The slab's 3 methods with dispersion agree on the sign, and span 0.15 eV, or 52% of r²SCAN+rVV10's value. RPBE, without dispersion, has the same sign as r²SCAN+rVV10.", "zero_point_term_to_add_eV": {"r²SCAN+rVV10": 0.28}}, {"quantity": "reverse barrier", "definition": "The energy of saddle 1 less that of intermediate 1. It's the largest such rise on the way back from the path's end.", "eV": {"r²SCAN+rVV10": 0.37, "HSE06-D3(BJ)": 0.41, "rev-vdW-DF2": 0.36, "RPBE": 0.44}, "agreement": "The slab's 3 methods with dispersion span 0.05 eV, or 14% of r²SCAN+rVV10's value.", "zero_point_term_to_add_eV": {"r²SCAN+rVV10": -0.1}}, {"quantity": "adsorption energy", "definition": "The energy of the adsorbed complex less that of the reactants apart. It's negative where the gas binds, before it reacts. Only places near the reacting sites were searched.", "eV": {"r²SCAN+rVV10": -1.15, "HSE06-D3(BJ)": -1.05, "rev-vdW-DF2": -1.07, "RPBE": -0.55}, "agreement": "The slab's 3 methods with dispersion agree on the sign, and span 0.10 eV, or 9% of r²SCAN+rVV10's value. RPBE, without dispersion, has the same sign as r²SCAN+rVV10.", "zero_point_term_to_add_eV": {"r²SCAN+rVV10": 0.17}}, {"quantity": "reaction energy", "definition": "The energy of the products apart less that of the reactants apart. It's negative where the step releases energy. The surface after was relaxed from this path's end, and may not be in its lowest form.", "eV": {"r²SCAN+rVV10": -1.71, "HSE06-D3(BJ)": -1.55, "rev-vdW-DF2": -1.66, "RPBE": -1.95}, "agreement": "The slab's 3 methods with dispersion agree on the sign, and span 0.16 eV, or 9% of r²SCAN+rVV10's value. RPBE, without dispersion, has the same sign as r²SCAN+rVV10.", "zero_point_term_to_add_eV": {"r²SCAN+rVV10": 0.01}}, {"quantity": "reaction energy before anything leaves", "definition": "The energy of the path's end less that of the reactants apart.", "eV": {"r²SCAN+rVV10": 0.18, "HSE06-D3(BJ)": 0.35, "rev-vdW-DF2": 0.37, "RPBE": 1.38}, "agreement": "The slab's 3 methods with dispersion agree on the sign, and span 0.19 eV, or 106% of r²SCAN+rVV10's value. RPBE, without dispersion, has the same sign as r²SCAN+rVV10.", "zero_point_term_to_add_eV": {"r²SCAN+rVV10": 0.29}}, {"quantity": "desorption energy of what leaves", "definition": "The energy of the products apart less that of the path's end. It includes the surface's relaxation afterwards, and no barrier to it was searched for.", "eV": {"r²SCAN+rVV10": -1.89, "HSE06-D3(BJ)": -1.91, "rev-vdW-DF2": -2.02, "RPBE": -3.33}, "agreement": "The slab's 3 methods with dispersion agree on the sign, and span 0.13 eV, or 7% of r²SCAN+rVV10's value. RPBE, without dispersion, has the same sign as r²SCAN+rVV10.", "zero_point_term_to_add_eV": {"r²SCAN+rVV10": -0.28}}], "rate_constants": {"about": "log₁₀ of rates in s⁻¹ over one saddle at one site, by harmonic transition-state theory. Each takes its method's energies, and r²SCAN+rVV10's quantum vibrations of the atoms that the zero-point terms cover, with those under 50 cm⁻¹ raised to that. The spread is that of the methods with dispersion. It isn't the whole error, since tunnelling, other paths, anharmonic motion and the other atoms' entropy are left out. None is given where a barrier is too low for the theory, or from a molecule that the method binds by under 3kT. They haven't been checked against measurements, and aren't rates of growth or etching.", "tables": [{"of": "From the adsorbed complex over saddle 2. The molecule can desorb instead, so this doesn't rank gases by how readily they react.", "rates": [{"celsius": 25, "log10_per_second": {"r²SCAN+rVV10": -14.3, "HSE06-D3(BJ)": -15.1, "rev-vdW-DF2": -14.8, "RPBE": -22.5}, "spread_in_decades": 0.8}, {"celsius": 250, "log10_per_second": {"r²SCAN+rVV10": -3.1, "HSE06-D3(BJ)": -3.6, "rev-vdW-DF2": -3.4, "RPBE": -7.8}, "spread_in_decades": 0.5}, {"celsius": 600, "log10_per_second": {"r²SCAN+rVV10": 2.8, "HSE06-D3(BJ)": 2.5, "rev-vdW-DF2": 2.6, "RPBE": 0.0}, "spread_in_decades": 0.3}]}]}, "notes": ["A separate search over sites and conformers found no product of this equation alone that lies more than 0.05 eV below this path's."], "states": {"about": "All of these are r²SCAN+rVV10's, unless a key names another method. An atom's number is its place in the cell, and a bonded neighbour is any atom within about 1.3 times the sum of the covalent radii, which at a saddle can be a mere contact. Energies count from the surface before the step, with any arriving gas far away. An imaginary wavenumber is from DFT's curvature along a direction that the optimiser's model gave, so its size is roughly a lower limit. Stiff vibrations are the harmonic ones above 1300 cm⁻¹, of the atoms around the reacting bonds alone. A slab's gap and edges are those of the whole thin slab at its k-points, surface states and underside included, so they aren't the material's own. Where a molecule has no bound empty level, its LUMO is a state of its box. The dipole is the whole cell's, and is positive where its positive end is on top. Bader's charges are from VASP's smooth valence density, in basins that critic2 found, and in tests lay up to 0.23 e from those of our DFT code (about 6% of Si's, and 10% of H's). ", "in_order": [{"state": "the surface before the step", "is": "a minimum", "lengths_Å": {"N133–Al93": 1.85}, "stiff_vibrations_per_cm": [1486, 1606, 3388, 3481, 3518, 3586], "bonded_neighbours_Å": {"Al86": "N110 1.86, N77 1.89, N73 1.89, N74 1.90", "Al93": "N133 1.85, N77 1.90, N81 1.90, N80 1.90", "N133": "H135 1.01, H134 1.01, Al93 1.85"}, "bader_charges_e": {"Al86": 2.41, "Al93": 2.41, "N133": -1.6}, "gap_eV": {"r²SCAN+rVV10": 2.84, "HSE06-D3(BJ)": 3.42}, "band_edges_from_the_vacuum_eV": {"r²SCAN+rVV10": {"highest_filled": -5.24, "lowest_empty": -2.39}, "HSE06-D3(BJ)": {"highest_filled": -5.89, "lowest_empty": -2.47}}, "dipole_e_Å": -0.87}, {"state": "the first arriving gas", "is": "a molecule of HF", "lengths_Å": {"F145–H146": 0.92}, "stiff_vibrations_per_cm": [4055], "bonded_neighbours_Å": {"F145": "H146 0.92", "H146": "F145 0.92"}, "bader_charges_e": {"F145": -0.77, "H146": 0.77}, "homo_lumo_gap_eV": {"r²SCAN+rVV10": 9.72, "HSE06-D3(BJ)": 10.73}}, {"state": "the second arriving gas", "is": "a molecule of NH₃", "lengths_Å": {"N147–H148": 1.01}, "stiff_vibrations_per_cm": [1663, 1665, 3449, 3570, 3574], "bonded_neighbours_Å": {"N147": "H149 1.01, H148 1.01, H150 1.01", "H148": "N147 1.01"}, "bader_charges_e": {"N147": -1.23, "H148": 0.41}, "homo_lumo_gap_eV": {"r²SCAN+rVV10": 6.21, "HSE06-D3(BJ)": 6.75}}, {"state": "the adsorbed complex", "is": "a minimum off the path, the lowest that was found with the gas whole, which may lie at another site", "energy_eV": -1.15, "lengths_Å": {"N147–H146": 1.51, "F145–H146": 1.01, "N147–H148": 1.02, "H149–N110": 2.1, "F145–H108": 2.08}, "bonded_neighbours_Å": {"H108": "N106 1.02", "N110": "H112 1.02, H111 1.03, Al86 1.88", "F145": "H146 1.01", "H146": "F145 1.01", "N147": "H150 1.01, H148 1.02, H149 1.03", "H148": "N147 1.02", "H149": "N147 1.03"}, "bader_charges_e": {"H108": 0.49, "N110": -1.64, "F145": -0.82, "H146": 0.71, "N147": -1.29, "H148": 0.43, "H149": 0.49, "sum over the atoms from the gas": -0.03}, "gap_eV": {"r²SCAN+rVV10": 2.56, "HSE06-D3(BJ)": 3.15}, "dipole_e_Å": -0.9}, {"state": "the path's start", "is": "a minimum", "energy_eV": -1.12, "lengths_Å": {"Al86–F145": 4.92, "N147–H146": 1.54, "N133–H148": 2.15, "F145–H146": 1.0, "N147–H148": 1.03, "N133–Al93": 1.88}}, {"state": "saddle 1", "is": "a saddle", "energy_eV": -0.77, "lengths_Å": {"Al86–F145": 4.22, "N147–H146": 1.08, "N133–H148": 1.37, "F145–H146": 1.51, "N147–H148": 1.26, "N133–Al93": 1.91}, "angles_deg": {"H146–F145–Al86": 85, "F145–H146–N147": 171, "H148–N147–H146": 107, "N147–H148–N133": 168, "Al93–N133–H148": 145}, "imaginary_wavenumber_per_cm": 820, "bonded_neighbours_Å": {"Al86": "N110 1.80, N77 1.90, N74 1.90, N73 1.90", "Al93": "N77 1.89, N81 1.89, N80 1.90, N133 1.91", "N133": "H135 1.02, H134 1.05, Al93 1.91", "F145": "none", "H146": "N147 1.08", "N147": "H150 1.02, H149 1.02, H146 1.08, H148 1.26", "H148": "N147 1.26"}, "bader_charges_e": {"Al86": 2.41, "Al93": 2.41, "N133": -1.6, "F145": -0.83, "H146": 0.59, "N147": -1.3, "H148": 0.52}, "gap_eV": {"r²SCAN+rVV10": 2.38, "HSE06-D3(BJ)": 2.97}, "dipole_e_Å": -0.99}, {"state": "intermediate 1", "is": "a minimum", "energy_eV": -1.14, "lengths_Å": {"Al86–F145": 4.11, "N147–H146": 1.03, "N133–H148": 1.03, "F145–H146": 1.9, "N147–H148": 2.03, "N133–Al93": 1.93}, "bonded_neighbours_Å": {"Al86": "N110 1.80, N74 1.90, N77 1.90, N73 1.90", "Al93": "N77 1.87, N81 1.87, N80 1.89, N133 1.93", "N133": "H135 1.02, H148 1.03, H134 1.07, Al93 1.93", "F145": "none", "H146": "N147 1.03", "N147": "H150 1.02, H149 1.02, H146 1.03", "H148": "N133 1.03"}, "bader_charges_e": {"Al86": 2.41, "Al93": 2.41, "N133": -1.57, "F145": -0.83, "H146": 0.51, "N147": -1.3, "H148": 0.5}, "gap_eV": {"r²SCAN+rVV10": 2.24, "HSE06-D3(BJ)": 2.81}, "dipole_e_Å": -1.23}, {"state": "saddle 2", "is": "a saddle", "energy_eV": 0.29, "lengths_Å": {"Al86–F145": 2.31, "N147–H146": 1.02, "N133–H148": 1.02, "F145–H146": 2.03, "N147–H148": 2.36, "N133–Al93": 1.98}, "angles_deg": {"H146–F145–Al86": 123, "F145–H146–N147": 155, "H148–N147–H146": 102, "N147–H148–N133": 136, "Al93–N133–H148": 123}, "bonded_neighbours_Å": {"Al86": "N110 1.88, N77 1.91, N73 1.93, N74 1.94, F145 2.31", "Al93": "N81 1.86, N77 1.87, N80 1.89, N133 1.98", "N133": "H148 1.02, H135 1.03, H134 1.05, Al93 1.98", "F145": "Al86 2.31", "H146": "N147 1.02", "N147": "H149 1.01, H150 1.02, H146 1.02", "H148": "N133 1.02"}, "bader_charges_e": {"Al86": 2.42, "Al93": 2.42, "N133": -1.53, "F145": -0.86, "H146": 0.47, "N147": -1.27, "H148": 0.45}, "gap_eV": {"r²SCAN+rVV10": 2.87, "HSE06-D3(BJ)": 3.47}, "dipole_e_Å": -0.63, "other_bonds_since_the_reactants": "Al90–N110 formed"}, {"state": "the path's end", "is": "a minimum", "energy_eV": 0.18, "lengths_Å": {"Al86–F145": 1.87, "N147–H146": 1.02, "N133–H148": 1.02, "F145–H146": 2.25, "N147–H148": 2.44, "N133–Al93": 1.99}, "bonded_neighbours_Å": {"Al86": "F145 1.87, N77 1.92, N110 1.93, N74 1.96, N73 1.98", "Al93": "N81 1.86, N77 1.87, N80 1.90, N133 1.99", "N133": "H148 1.02, H135 1.03, H134 1.05, Al93 1.99", "F145": "Al86 1.87", "H146": "N147 1.02", "N147": "H149 1.01, H150 1.02, H146 1.02", "H148": "N133 1.02"}, "bader_charges_e": {"Al86": 2.45, "Al93": 2.42, "N133": -1.51, "F145": -0.88, "H146": 0.46, "N147": -1.27, "H148": 0.44}, "gap_eV": {"r²SCAN+rVV10": 2.83, "HSE06-D3(BJ)": 3.44}, "dipole_e_Å": -0.48, "other_bonds_since_the_reactants": "Al90–N110 formed"}, {"state": "the surface after the step", "is": "a minimum", "lengths_Å": {"Al86–F145": 1.72}, "stiff_vibrations_per_cm": [1546, 3498, 3587], "bonded_neighbours_Å": {"Al86": "F145 1.72, N77 1.87, N73 1.88, N74 1.88", "Al93": "N110 1.85, N80 1.89, N77 1.90, N81 1.90", "F145": "Al86 1.72"}, "bader_charges_e": {"Al86": 2.43, "Al93": 2.41, "F145": -0.88}, "gap_eV": {"r²SCAN+rVV10": 2.66, "HSE06-D3(BJ)": 3.26}, "band_edges_from_the_vacuum_eV": {"r²SCAN+rVV10": {"highest_filled": -5.42, "lowest_empty": -2.76}, "HSE06-D3(BJ)": {"highest_filled": -6.06, "lowest_empty": -2.8}}, "dipole_e_Å": -1.07, "other_bonds_since_the_reactants": "Al93–N110 formed, and Al86–N110 parted"}, {"state": "the first leaving gas", "is": "a molecule of NH₃", "lengths_Å": {"N133–H148": 1.01}, "stiff_vibrations_per_cm": [1662, 1662, 3443, 3565, 3565], "bonded_neighbours_Å": {"N133": "H148 1.01, H134 1.01, H135 1.01", "H148": "N133 1.01"}, "bader_charges_e": {"N133": -1.2, "H148": 0.39}, "homo_lumo_gap_eV": {"r²SCAN+rVV10": 6.21, "HSE06-D3(BJ)": 6.76}}, {"state": "the second leaving gas", "is": "a molecule of NH₃", "lengths_Å": {"N147–H146": 1.01}, "stiff_vibrations_per_cm": [1663, 1665, 3450, 3570, 3575], "bonded_neighbours_Å": {"H146": "N147 1.01", "N147": "H150 1.01, H149 1.01, H146 1.01"}, "bader_charges_e": {"H146": 0.39, "N147": -1.21}, "homo_lumo_gap_eV": {"r²SCAN+rVV10": 6.21, "HSE06-D3(BJ)": 6.76}}]}, "structures": {"about": "Positions in Å of the reacting groups and the atoms that hold them, with the vacuum along +z. The minima and saddles are r²SCAN+rVV10's. The slab is periodic in its plane, so two bonded atoms may be printed a cell apart.", "the path's start": "N73 -1.80 6.21 14.43; N74 -1.79 9.30 14.43; N77 0.90 7.76 14.46; N80 3.58 9.32 14.43; N81 0.90 10.86 14.43; Al86 -0.90 7.75 15.05; Al93 1.79 9.31 15.06; N110 -0.90 7.65 16.90; N133 1.77 9.30 16.94; H134 1.87 8.30 17.17; H135 2.62 9.71 17.31; F145 0.37 6.16 19.53; H146 0.41 7.15 19.64; N147 0.47 8.69 19.74; H148 0.91 9.08 18.90; H149 -0.46 9.08 19.81; H150 0.99 9.01 20.55", "saddle 1": "N73 -1.79 6.21 14.43; N74 -1.80 9.31 14.41; N77 0.90 7.75 14.44; N80 3.57 9.31 14.45; N81 0.90 10.85 14.44; Al86 -0.90 7.77 15.05; Al93 1.77 9.30 15.07; N110 -0.92 7.93 16.84; N133 1.88 9.20 16.98; H134 2.00 8.16 17.03; H135 2.78 9.58 17.26; F145 0.01 6.33 18.91; H146 0.40 7.76 19.20; N147 0.65 8.81 19.25; H148 1.16 9.12 18.14; H149 -0.21 9.31 19.43; H150 1.28 8.98 20.02", "saddle 2": "N73 -1.76 6.24 14.49; N74 -1.85 9.32 14.37; N77 0.92 7.75 14.44; N80 3.58 9.31 14.44; N81 0.91 10.86 14.47; Al86 -0.86 7.84 15.13; Al93 1.78 9.31 15.01; N110 -0.52 9.16 16.42; N133 2.19 9.18 16.94; H134 2.19 8.15 17.13; H135 3.13 9.57 17.13; F145 -1.01 6.97 17.27; H146 -0.29 7.93 18.90; N147 0.27 8.62 19.40; H148 1.57 9.55 17.67; H149 -0.34 9.06 20.08; H150 0.96 8.11 19.94", "the path's end": "N73 -1.77 6.23 14.45; N74 -1.84 9.31 14.40; N77 0.91 7.75 14.46; N80 3.58 9.31 14.44; N81 0.91 10.87 14.47; Al86 -0.85 7.82 15.20; Al93 1.77 9.31 15.01; N110 -0.48 9.26 16.44; N133 2.21 9.18 16.95; H134 2.21 8.15 17.13; H135 3.16 9.57 17.11; F145 -0.98 6.99 16.87; H146 -0.33 7.86 18.84; N147 0.23 8.50 19.40; H148 1.61 9.55 17.68; H149 -0.40 8.92 20.08; H150 0.89 7.94 19.92"}, "notes_on_the_results": {"doubts": ["The slab is undoped, so the field of the crystal's spontaneous polarisation isn't screened by carriers. Its lowest empty level lies at its back, which narrows its gap and can take an adsorbate's electron.", "What leaves is still bonded at the path's end (Al93–N133), yet its leaving costs little or nothing. The surface's rearrangement afterwards probably hides that cost, so the desorption energy and the largest rise may be far too low."]}, "run_times": ["search for the step's paths with the learned potential PET-MAD and D3(BJ) (150 atoms): 7,096 s on 16 vCPUs (AMD EPYC).", "starts for a second search with the learned potential PET-MAD and D3(BJ) (150 atoms): 656 s on 8 vCPUs (AMD EPYC).", "searches for saddles and their ends with a learned potential, and not DFT (150 atoms): 122 s on one shared H100.", "single points on a second search's paths with the learned potential PET-MAD and D3(BJ) (150 atoms): 265 s on 4 vCPUs (AMD EPYC).", "r²SCAN+rVV10 relaxation in VASP, with the learned potential PET-MAD choosing the steps, 13 runs (142 to 150 atoms): 204 to 1,122 s each on 32 vCPUs (AMD EPYC, Intel Xeon).", "r²SCAN+rVV10 single point in VASP, after a rough start in RPBE, 18 runs (142 to 150 atoms): 203 to 321 s each on 32 vCPUs (AMD EPYC, Intel Xeon).", "r²SCAN+rVV10 relaxation of a molecule in VASP, with the learned potential PET-MAD choosing the steps, 6 runs (2 to 4 atoms): 79 to 118 s each on 8 vCPUs (AMD EPYC, Intel Xeon).", "r²SCAN+rVV10 single point of a molecule in VASP, after a rough start in RPBE, 6 runs (2 to 4 atoms): 83 to 102 s each on 8 vCPUs (AMD EPYC, Intel Xeon).", "r²SCAN+rVV10 search for saddles and their ends in VASP, with the learned potential PET-MAD choosing the steps (150 atoms): 7,972 s on 32 vCPUs (Intel Xeon).", "search for the lowest product with the learned potential PET-MAD and D3(BJ), 2 runs (146 to 150 atoms): 365 to 548 s each on 16 vCPUs (AMD EPYC).", "first guesses at the step's saddles with the learned potential PET-MAD and D3(BJ) (146 atoms): 732 s on 16 vCPUs (AMD EPYC).", "relaxations with a learned potential, and not DFT (142 atoms): 30 s on one shared H100.", "checks of the proposed structures with the learned potential PET-MAD and D3(BJ) (146 atoms): 32 s on 8 vCPUs (Intel Xeon).", "relaxations with the learned potential PET-MAD and D3(BJ) (142 atoms): 46 s on 8 vCPUs (Intel Xeon).", "rev-vdW-DF2 single point of a molecule in VASP, after a rough start in RPBE, 4 runs (2 to 4 atoms): 33 to 34 s each on 8 vCPUs (AMD EPYC).", "RPBE single point of a molecule in VASP, after a rough start in RPBE, 4 runs (2 to 4 atoms): 18 to 25 s each on 8 vCPUs (AMD EPYC).", "HSE06-D3(BJ) single point of a molecule in VASP, after a rough start in RPBE, 4 runs (2 to 4 atoms): 27 to 30 s each on 8 vCPUs (AMD EPYC).", "rev-vdW-DF2 single point in VASP, after a rough start in RPBE, 7 runs (142 to 150 atoms): 126 to 188 s each on 16 vCPUs (AMD EPYC).", "RPBE single point in VASP, after a rough start in RPBE, 7 runs (142 to 150 atoms): 138 to 203 s each on 16 vCPUs (AMD EPYC).", "HSE06-D3(BJ) single point in VASP, after a rough start in RPBE, 7 runs (142 to 150 atoms): 285 to 479 s each on 32 vCPUs (AMD EPYC, Intel Xeon).", "r²SCAN+rVV10 force constants by finite differences in VASP, 7 runs (142 to 150 atoms): 3,284 to 8,163 s each on 32 vCPUs (AMD EPYC, Intel Xeon).", "r²SCAN+rVV10 force constants by finite differences in VASP, 4 runs (2 to 4 atoms): 263 to 563 s each on 8 vCPUs (AMD EPYC)."]}